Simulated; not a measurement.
{"title": "Bi (adatom) + As (top layer) → Bi (top layer) + As (adatom), on Si(001)-2×1, with its top layer of As, with its path", "sort": "an adatom's exchange into the top layer", "process": "epitaxy on Si from the vapour, or its doping, pretreatment or contamination", "equation": "Bi (adatom) + As (top layer) → Bi (top layer) + As (adatom)", "surface": "Si(001)-2×1, with its top layer of As: rows of dimers, eight to a cell. It is clean. Before the step it holds one adatom, in the lowest place that was found outside the top layer. The displaced atom ends wherever the lowest path that was found leaves it, which needn't be its own lowest place.", "series": [{"series": "an adatom's exchange into the top layer, as the dopant changes (crystal: Si; face: (001)-2×1; cover: none; top layers: with its top layer of As)", "what_changes": "the dopant", "here": "Bi"}, {"series": "an adatom's exchange into the top layer, as the top layers change (dopant: Bi; crystal: Si; face: (001)-2×1; cover: none)", "what_changes": "the top layers", "here": "with its top layer of As"}], "method": {"slab": "The slab has 7 atomic layers, and was built at the bulk's r²SCAN+rVV10 lattice constants. Its lowest two layers are held, as is the underside's ending of H. The top's reconstruction and cover were chosen, and weren't tested against others. For this record DFT relaxed all but the 64 held atoms of the slab's 145 (BiSi₉₆As₁₆H₃₂), in a periodic cell of 15.37 by 15.37 Å at 90° (2.36 nm²) that is 25 Å high.", "dft": "Plane-wave PAW DFT in our DFT code, with a cutoff of 510 eV (around which the plane waves fade out), the single k-point (0.25, 0.25), Gaussian smearing of 0.02 eV and a dipole correction. Structures were converged on r²SCAN+rVV10's own forces, to 0.03 eV/Å unless a doubt says otherwise, by our optimiser, in which a learned potential only chooses the next point. Each energy is then a single point with a search for lower electronic states, magnetic ones included. The values in HSE06-D3(BJ), rev-vdW-DF2 and RPBE are such single points on r²SCAN+rVV10's structures, and not those methods' own minima or saddles. RPBE has no dispersion term, so can put a state that dispersion binds, as it does a large adsorbed molecule, far too high.", "search": "Paths were searched with the potential PET-MAD (PET-MAD-S 1.6, learned from r²SCAN without spin), with D3(BJ) added. It relaxed 32 chains of images to 8 given ends, and found 32 paths, repeats included. 2 of the lowest paths were then tried in DFT. The record gives one that runs downhill from the gas if there is one, and otherwise the lowest, preferring those without side reactions. Each saddle has a negative curvature in DFT, and was followed down on both sides. A lower path, or another reaction altogether, may exist.", "zero_point_terms": "They are harmonic, from the vibrations of 5 atoms at and around the reacting bonds, with all the others held. Each is for r²SCAN+rVV10's own states, and needn't suit a method whose value is between others. ", "warnings": "The optimiser's points go through the program's interface for dynamics, which can warn of a trajectory's energy whenever the search jumps to an unrelated structure. A real change of electronic state at a given structure shows against its single point, and is then listed as a doubt."}, "known_errors": ["This sort of step hasn't been checked against measurements. Where 17 of our saddles' energies from the gas were set against experiments, mostly for small molecules on silicon and metals, r²SCAN+rVV10 was off by 0.38 eV on average (70% of their mean size), and too low in 16. On the same structures the error was 0.30 eV (55%) in rev-vdW-DF2, 0.28 eV (51%) in RPBE.", "In 94 random steps of this kind, a second search with two to four times the tries found a path more than 0.1 eV lower, or one with no barrier, in 6, where barriers averaged 1.0 eV. Six slower ones hadn't ended, and neither search can find a mechanism that wasn't among its routes.", "On our structures, mostly of non-metals, VASP's single points repeated 133 of r²SCAN+rVV10's barriers to 0.008 eV on average (1% of their mean size), and 159 reaction energies to 0.012 eV (1%). A finer k-mesh moved such values by under 0.01 eV on average (under 1%), and by 0.17 eV at most.", "Energies are electronic ones, extrapolated to no smearing, with no zero-point, thermal or entropy terms and no spin–orbit coupling. They hold for this slab and coverage, and the slab's size wasn't varied for this case."], "reacting_bonds": {"site_and_mechanism": "the Bi adatom takes a top As atom's place, and pushes it out onto the surface"}, "outcome": "Two saddles were found on the path.", "values": [{"quantity": "barrier", "definition": "The energy of saddle 1 less that of the surface before the step. It's the path's largest rise from a minimum to a later saddle.", "eV": {"r²SCAN+rVV10": 1.72, "HSE06-D3(BJ)": 1.73, "rev-vdW-DF2": 1.45, "RPBE": 1.6}, "agreement": "The slab's 3 methods with dispersion span 0.28 eV, or 16% of r²SCAN+rVV10's value.", "zero_point_term_to_add_eV": {"r²SCAN+rVV10": -0.02}}, {"quantity": "reverse barrier", "definition": "The energy of saddle 1 less that of the path's end. It's the largest such rise on the way back from the path's end.", "eV": {"r²SCAN+rVV10": 0.96, "HSE06-D3(BJ)": 1.06, "rev-vdW-DF2": 0.74, "RPBE": 0.77}, "agreement": "The slab's 3 methods with dispersion span 0.32 eV, or 33% of r²SCAN+rVV10's value.", "zero_point_term_to_add_eV": {"r²SCAN+rVV10": -0.02}}, {"quantity": "reaction energy", "definition": "The energy of the path's end less that of the surface before the step. It's negative where the step releases energy. The product is the minimum in which this path ends, and may not be the lowest.", "eV": {"r²SCAN+rVV10": 0.77, "HSE06-D3(BJ)": 0.67, "rev-vdW-DF2": 0.71, "RPBE": 0.83}, "agreement": "The slab's 3 methods with dispersion agree on the sign, and span 0.10 eV, or 13% of r²SCAN+rVV10's value. RPBE, without dispersion, has the same sign as r²SCAN+rVV10.", "zero_point_term_to_add_eV": {"r²SCAN+rVV10": 0.0}}, {"quantity": "reaction energy to the lowest product found", "definition": "The same equation's energy, to the lowest product found, which DFT relaxed from a like state that this or another case had reached on the same face. This case's series take this value. In it As11 is bonded to As8 and As7; Bi145 is bonded to Si23, Si27 and As12.", "eV": {"r²SCAN+rVV10": 0.24, "HSE06-D3(BJ)": 0.18, "rev-vdW-DF2": 0.22, "RPBE": 0.26}, "agreement": "The slab's 3 methods with dispersion agree on the sign, and span 0.06 eV, or 25% of r²SCAN+rVV10's value. RPBE, without dispersion, has the same sign as r²SCAN+rVV10."}], "rate_constants": {"about": "log₁₀ of rates in s⁻¹ over one saddle at one site, by harmonic transition-state theory. Each takes its method's energies, and r²SCAN+rVV10's quantum vibrations of the atoms that the zero-point terms cover, with those under 50 cm⁻¹ raised to that. The spread is that of the methods with dispersion. It isn't the whole error, since tunnelling, other paths, anharmonic motion and the other atoms' entropy are left out. None is given where a barrier is too low for the theory, or from a molecule that the method binds by under 3kT. They haven't been checked against measurements, and aren't rates of growth or etching.", "tables": [{"of": "From the surface before the step over saddle 1. ", "rates": [{"celsius": 400, "log10_per_second": {"r²SCAN+rVV10": 0.2, "HSE06-D3(BJ)": 0.2, "rev-vdW-DF2": 2.3, "RPBE": 1.2}, "spread_in_decades": 2.1}, {"celsius": 600, "log10_per_second": {"r²SCAN+rVV10": 3.2, "HSE06-D3(BJ)": 3.1, "rev-vdW-DF2": 4.8, "RPBE": 3.9}, "spread_in_decades": 1.7}, {"celsius": 800, "log10_per_second": {"r²SCAN+rVV10": 5.0, "HSE06-D3(BJ)": 5.0, "rev-vdW-DF2": 6.3, "RPBE": 5.6}, "spread_in_decades": 1.3}, {"celsius": 1000, "log10_per_second": {"r²SCAN+rVV10": 6.3, "HSE06-D3(BJ)": 6.3, "rev-vdW-DF2": 7.4, "RPBE": 6.8}, "spread_in_decades": 1.1}]}, {"of": "Backwards from the path's end over saddle 1. ", "rates": [{"celsius": 400, "log10_per_second": {"r²SCAN+rVV10": 6.0, "HSE06-D3(BJ)": 5.2, "rev-vdW-DF2": 7.5, "RPBE": 7.3}, "spread_in_decades": 2.3}, {"celsius": 600, "log10_per_second": {"r²SCAN+rVV10": 7.6, "HSE06-D3(BJ)": 7.0, "rev-vdW-DF2": 8.8, "RPBE": 8.7}, "spread_in_decades": 1.8}, {"celsius": 800, "log10_per_second": {"r²SCAN+rVV10": 8.6, "HSE06-D3(BJ)": 8.1, "rev-vdW-DF2": 9.6, "RPBE": 9.5}, "spread_in_decades": 1.5}, {"celsius": 1000, "log10_per_second": {"r²SCAN+rVV10": 9.3, "HSE06-D3(BJ)": 8.9, "rev-vdW-DF2": 10.2, "RPBE": 10.1}, "spread_in_decades": 1.3}]}]}, "notes": ["HSE06-D3(BJ)'s values are less sure, since the program warned of saddle 1 (gap may close)."], "states": {"about": "All of these are r²SCAN+rVV10's, unless a key names another method. An atom's number is its place in the cell, and a bonded neighbour is any atom within about 1.3 times the sum of the covalent radii, which at a saddle can be a mere contact. Energies count from the surface before the step, with any arriving gas far away. An imaginary wavenumber is from DFT's curvature along a direction that the optimiser's model gave, so its size is a lower limit. Bader's charges are left out where their basins were doubtful, and on a slab with covalent bonds between like atoms, where their signs can mislead. Löwdin's are on another scale, and are too positive by the electrons that their orbitals miss, as their mean shows. Atoms' moments are Hirshfeld's. A slab's gap and edges are those of the whole thin slab at its k-points, surface states and underside included, so they aren't the material's own. Those points omit Γ, so they can overstate even the slab's gap, and serve only to compare states. The dipole is the whole cell's, and is positive where its positive end is on top.", "in_order": [{"state": "the surface before the step", "is": "a minimum", "energy_eV": 0.0, "bonded_neighbours_Å": {"As12": "Si28 2.41, Si24 2.41, Bi145 2.72", "Bi145": "As11 2.72, As12 2.72"}, "loewdin_charges_e": {"As12": -0.19, "Bi145": 0.32, "mean of all atoms": 0.04}, "moments_muB": {"cell": 1.0, "Bi145": 0.82}, "gap_eV": {"r²SCAN+rVV10": 1.28, "HSE06-D3(BJ)": 1.65}, "band_edges_from_the_vacuum_eV": {"r²SCAN+rVV10": {"highest_filled": -5.68, "lowest_empty": -4.4}, "HSE06-D3(BJ)": {"highest_filled": -5.89, "lowest_empty": -4.24}}, "dipole_e_Å": -0.39}, {"state": "the path's start", "is": "a minimum", "energy_eV": 0.0}, {"state": "saddle 1", "is": "a saddle", "energy_eV": 1.72, "imaginary_wavenumber_per_cm": 72, "bonded_neighbours_Å": {"As12": "As9 2.63, Si28 2.74, Si25 2.86, Bi145 2.83", "Bi145": "Si24 2.69, Si28 2.84, As12 2.83, As11 2.99"}, "loewdin_charges_e": {"As12": -0.15, "Bi145": 0.34, "mean of all atoms": 0.04}, "moments_muB": {"cell": 1.0, "As12": 0.47}, "gap_eV": {"r²SCAN+rVV10": 0.56, "HSE06-D3(BJ)": 0.85}, "dipole_e_Å": -0.56, "other_bonds_since_the_reactants": "As9–As12, As12–Si25, Si24–Bi145 and Si28–Bi145 formed, and As12–Si24 parted"}, {"state": "intermediate 1", "is": "a minimum", "energy_eV": 1.35, "other_bonds_since_the_reactants": "As9–As12, Si24–Bi145 and Si28–Bi145 formed, and As12–Si24, As12–Si28 and As12–Bi145 parted"}, {"state": "saddle 2", "is": "a saddle", "energy_eV": 1.53, "imaginary_wavenumber_per_cm": 69, "bonded_neighbours_Å": {"As12": "As9 2.36, Si25 2.73, Bi145 3.25", "Bi145": "Si28 2.70, Si24 2.70, As11 3.00, As12 3.25"}, "loewdin_charges_e": {"As12": -0.17, "Bi145": 0.27, "mean of all atoms": 0.04}, "moments_muB": {"cell": 1.0, "As12": 0.52, "As9": 0.11}, "gap_eV": {"r²SCAN+rVV10": 0.74, "HSE06-D3(BJ)": 1.09}, "dipole_e_Å": -0.57, "other_bonds_since_the_reactants": "As9–As12, As12–Si25, Si24–Bi145 and Si28–Bi145 formed, and As12–Si24 and As12–Si28 parted"}, {"state": "the path's end", "is": "a minimum", "energy_eV": 0.77, "bonded_neighbours_Å": {"As12": "Si25 2.34, As9 2.39", "Bi145": "Si28 2.71, Si24 2.71, As11 2.85"}, "loewdin_charges_e": {"As12": -0.06, "Bi145": 0.25, "mean of all atoms": 0.04}, "moments_muB": {"cell": 1.0, "As12": 0.59}, "gap_eV": {"r²SCAN+rVV10": 0.94, "HSE06-D3(BJ)": 1.36}, "dipole_e_Å": -0.52, "other_bonds_since_the_reactants": "As9–As12, As12–Si25, Si24–Bi145 and Si28–Bi145 formed, and As9–Si25, As12–Si24, As12–Si28 and As12–Bi145 parted"}]}, "structures": {"about": "Positions in Å of the reacting groups and the atoms that hold them, with the vacuum along +z. The slab is periodic in its plane, so two bonded atoms may be printed a cell apart. The minima and saddles are r²SCAN+rVV10's.", "the path's start": "As9 16.01 7.69 15.16; As11 7.40 7.69 15.17; As12 11.82 7.69 15.17; Si24 11.45 5.77 13.76; Si25 15.54 9.61 13.74; Si28 11.45 9.61 13.76; Bi145 9.61 7.66 16.76", "saddle 1": "As9 15.86 7.71 15.08; As11 7.96 7.69 15.22; As12 13.48 8.74 15.48; Si24 11.38 5.62 13.75; Si25 15.52 9.67 13.71; Si28 11.50 9.73 13.87; Bi145 10.92 7.54 15.59", "saddle 2": "As9 15.98 7.58 14.90; As11 8.10 7.69 15.25; As12 14.17 8.62 15.99; Si24 11.41 5.67 13.77; Si25 15.42 9.69 13.82; Si28 11.39 9.72 13.74; Bi145 11.09 7.70 15.51", "the path's end": "As9 16.57 6.87 15.72; As11 8.10 7.69 15.22; As12 14.69 8.30 15.37; Si24 11.42 5.68 13.77; Si25 15.39 9.83 13.73; Si28 11.37 9.73 13.74; Bi145 10.93 7.72 15.49"}, "run_times": ["relaxations with the learned potential PET-MAD and D3(BJ), 5 runs (145 atoms): 74 to 189 s each on 8 vCPUs (AMD EPYC, Intel Xeon).", "r²SCAN+rVV10 relaxation in our DFT code, with the learned potential PET-MAD choosing the steps, 8 runs (145 atoms): 260 to 1,943 s each on 16 vCPUs (AMD EPYC, Intel Xeon).", "r²SCAN+rVV10 single point in our DFT code, with a search for lower electronic states, 13 runs (145 atoms): 225 to 526 s each on 16 vCPUs (AMD EPYC, Intel Xeon).", "search for the step's paths with the learned potential PET-MAD and D3(BJ) (145 atoms): 2,487 s on 16 vCPUs (Intel Xeon).", "r²SCAN+rVV10 search for saddles and their ends in our DFT code, with the learned potential PET-MAD choosing the steps (145 atoms): 11,927 s on 16 vCPUs (AMD EPYC).", "rev-vdW-DF2 single point in our DFT code, with a search for lower electronic states, 2 runs (145 atoms): 93 to 173 s each on 16 vCPUs (AMD EPYC, Intel Xeon).", "RPBE single point in our DFT code, with a search for lower electronic states, 2 runs (145 atoms): 96 to 116 s each on 16 vCPUs (AMD EPYC).", "HSE06-D3(BJ) single point in our DFT code, with a search for lower electronic states (145 atoms): 24 s on one H100.", "HSE06-D3(BJ) single point in our DFT code, with a search for lower electronic states (145 atoms): 26 s on one H200.", "rev-vdW-DF2 single points on 3 structures in our DFT code, with a search for lower electronic states (145 atoms): 543 s on 16 vCPUs (AMD EPYC).", "RPBE single points on 3 structures in our DFT code, with a search for lower electronic states (145 atoms): 453 s on 16 vCPUs (AMD EPYC).", "HSE06-D3(BJ) single points on 3 structures in our DFT code, with a search for lower electronic states (145 atoms): 63 s on one H200.", "r²SCAN+rVV10 force constants by finite differences in our DFT code, 4 runs (145 atoms): 1,022 to 1,259 s each on 16 vCPUs (AMD EPYC)."]}